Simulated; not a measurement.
{"formula": "Sr2Au3ZnIn4", "space_group": "P-4m2", "property": "relaxed structure and formation energy", "method": {"name": "r²SCAN", "program": "our DFT code", "known_error": "On alloys and other crystals with few anions or none in our tests, it missed measured formation enthalpies by 0.05 eV per atom and volumes by 1.5% on average. Its competing phases and elements may have used any of our builds. Put on one zero, their energies agreed within 0.13 meV per atom in nine of ten, but about one magnetic run in fifty ended in another state."}, "notes": ["A learned potential took the relaxation's first steps, and DFT finished it. No distortion of lower symmetry was looked for, except any that an order of spins or orbitals brings, so the crystal may be unstable against one.", "The values with spin–orbit coupling rest on a further run, with no atom moved. All the others leave it out. In our tests on six compounds, our DFT code and VASP differed by 0.01 eV per atom on average in the coupling's effect on the formation energy.", "The hull is built from a list of measured and predicted phases of these elements, in the same method. Most of those were relaxed by a learned potential and then loosely by DFT, which in a few left the potential's cell as it was.", "In our tests the cohesive energies of 22 transition metals missed by 0.4 eV per atom on average, and a compound carries its elements' errors in proportion.", "The states at the Fermi level are averaged over about 0.1 eV.", "A label such as Au1 counts that element's sites, in the structure's order.", "The formation energy is relative to fcc Sr (ferromagnetic in r²SCAN, unlike the real metal; the moments lower that metal by about 8 meV per Sr atom), fcc Au, hcp Zn and tetragonal In.", "Our list of phases has no other structure of this formula, so none was compared."], "values": {"formation_energy_eV_per_atom": -0.561, "energy_above_hull_meV_per_atom": 33, "cohesive_energy_eV_per_atom": 3.05, "band_gap_eV": 0.0, "states_at_fermi_level_per_eV_per_atom": 0.44, "unenhanced_sommerfeld_coefficient_mJ_per_K2_per_mol_of_atoms": 1.03, "density_g_per_cm3": 8.69, "volume_Å3_per_atom": 24.68, "magnetic_order": "none", "formation_energy_with_spin_orbit_eV_per_atom": -0.572, "band_gap_with_spin_orbit_eV": 0.0, "states_at_fermi_level_with_spin_orbit_per_eV_per_atom": 0.44, "dimensions_of_bonding": 3, "is_polar": false, "nearest_neighbours_Å": {"Au–In": 2.71, "Zn–In": 2.74, "Sr–In": 3.54}, "neighbours": {"Sr": "8 In (4 at 3.54 and 4 at 3.75 Å), 6 Au (4 at 3.54 and 2 at 3.65 Å) and 2 Zn at 3.65 Å", "Au1": "4 In at 2.74 Å, 4 Zn at 3.27 Å and 4 Sr at 3.65 Å [distorted cuboctahedron]", "Au2": "5 In (1 at 2.71 and 4 at 2.81 Å) and 4 Sr at 3.54 Å", "Zn": "4 In at 2.74 Å, 4 Au at 3.27 Å and 4 Sr at 3.65 Å [distorted cuboctahedron]", "In1 and In2": "4 Au at 2.81 Å, 4 In at 3.27 Å and 4 Sr at 3.75 Å [distorted cuboctahedron]", "In3": "3 Au (1 at 2.71 and 2 at 2.74 Å), 2 Zn at 2.74 Å and 4 Sr at 3.54 Å"}, "lowest_mixture_of_other_formulas": [{"formula": "Sr2Au3In4", "space_group": "P-62m", "share_of_atoms": 0.787, "formation_energy_eV_per_atom": -0.649, "structure_is_from": "the Materials Project"}, {"formula": "Sr4Zn51", "space_group": "R-3", "share_of_atoms": 0.108, "formation_energy_eV_per_atom": -0.219, "structure_is_from": "the Materials Project"}, {"formula": "Sr4Au9In13", "space_group": "P-6m2", "share_of_atoms": 0.082, "formation_energy_eV_per_atom": -0.555, "structure_is_from": "the Materials Project"}, {"formula": "SrAu2In2", "space_group": "Pnma", "share_of_atoms": 0.024, "formation_energy_eV_per_atom": -0.641, "structure_is_from": "the Materials Project"}], "energy_above_that_mixture_meV_per_atom": 33}, "structure": {"cell": {"a": 4.618, "c": 11.572}, "sites": [["Sr", "2g", 0, 0.5, 0.2446], ["Au", "1a", 0, 0, 0], ["Au", "2g", 0, 0.5, 0.6382], ["Zn", "1b", 0.5, 0.5, 0], ["In", "1c", 0.5, 0.5, 0.5], ["In", "1d", 0, 0, 0.5], ["In", "2g", 0, 0.5, 0.8724]], "relaxed_in": "r²SCAN", "before_relaxation": {"source": "a calculated one from the Alexandria database", "space_group": "P-4m2", "cell": {"a": 4.691, "c": 11.566}, "sites": [["Sr", "2g", 0, 0.5, 0.2442], ["Au", "1a", 0, 0, 0], ["Au", "2g", 0, 0.5, 0.6375], ["Zn", "1b", 0.5, 0.5, 0], ["In", "1c", 0.5, 0.5, 0.5], ["In", "1d", 0, 0, 0.5], ["In", "2g", 0, 0.5, 0.873]]}}, "notes_on_the_results": {"notes": ["No lower state came from starting with parallel spins."]}, "run_times": {"relaxation_and_ground_state": ["The learned potential PET-MAD, first guess at the structure, which DFT may not use (10 atoms): 11 s on 4 vCPUs (AMD EPYC).", "Our DFT code, r²SCAN single point, 5 runs (10 atoms): from 16 s (36 k-points, spin-polarised) to 27 s (384 k-points) on 4 vCPUs (AMD EPYC), summing to 1.8 min.", "Our DFT code, r²SCAN relaxation (10 atoms, 144 k-points, 4 steps): 26 s on 4 vCPUs (AMD EPYC).", "Our DFT code, r²SCAN relaxation (10 atoms, 384 k-points, 5 steps): 20 s on 16 vCPUs (AMD EPYC).", "Our DFT code, r²SCAN single point with band energies (10 atoms, 196 k-points, bands at 101 k-points): 17 s on 16 vCPUs (AMD EPYC).", "Our DFT code, r²SCAN single point with density of states (10 atoms, 147 k-points, 1,176-point k-mesh for the density of states): 13 s on 16 vCPUs (AMD EPYC).", "Our DFT code, r²SCAN+SOC single point with density of states (10 atoms, 147 k-points, 1,176-point k-mesh for the density of states): 45 s on 16 vCPUs (AMD EPYC).", "Together these used 35 vCPU-minutes."]}}